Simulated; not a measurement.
{"step": "H in the O vacancy → the vacancy + H on a nearby anion, in a cell of charge +1", "site": "a vacancy of O", "place": "2.6 Å into the amorphous InGa₃Zn₂O₈ from interface 2, amorphous InGa₃Zn₂O₈ over amorphous HfO₂", "stack": "amorphous HfO₂ on amorphous InGa₃Zn₂O₈", "series": ["the reactions of one O vacancy (at O102, a vacancy of O) in a stack of amorphous HfO₂ on amorphous InGa₃Zn₂O₈, by the reagent", "the step H in the O vacancy → the vacancy + H on a nearby anion, in a cell of charge +1, at the O vacancy of amorphous InGa₃Zn₂O₈ in a stack of amorphous HfO₂ on amorphous InGa₃Zn₂O₈, by its depth at interface 2, amorphous InGa₃Zn₂O₈ over amorphous HfO₂", "H in the O vacancy → the vacancy + H on a nearby anion, in a cell of charge +1, at the vacancy that O102 leaves in a stack of amorphous HfO₂ on amorphous InGa₃Zn₂O₈, and in stacks made from the same glass, by the channel's share of In among In and Ga"], "model": "The clean cell has 260 atoms and is 11.0 × 11.0 Å in the plane. It repeats 14 Å of amorphous InGa₃Zn₂O₈ and 12 Å of amorphous HfO₂, with no vacuum. The periodic stack has 14 Å of amorphous InGa₃Zn₂O₈ and 12 Å of amorphous HfO₂, with two abrupt interfaces and no hydrogen. Both glasses were melted and quenched together, with walls to keep their cations from mixing, on the learned potential NEP89, and then annealed on the learned potential PET-MAD, while a restraint kept the layers from polarising along the normal. This one was chosen from 8 that r²SCAN relaxed, by their energies, gaps, built-in fields and odd coordinations. It was quenched as InGaZnO₄, and Ga then replaced half of the In, evenly in depth and on the sites with fewer neighbours. r²SCAN aged it by keeping whichever of 601 local disturbances lowered it, and relaxed its atoms and its period at a fixed area. The glass rearranged on that replacement, with atoms moving by up to 2.3 Å, so a site may have other neighbours than in the InGaZnO₄ stack. It is one model of many possible local structures.", "method": "Plane-wave PAW DFT in our DFT code, with waves that fade out about a cutoff of 510 eV and end at 561, the one k-point (¼, ¼, ¼) and 0.01 eV of Gaussian smearing. A model of springs sketched routes for this step, with its possible partners and the sides from which they meet. A learned potential followed those, and proposed 4 routes. The meta-GGA r²SCAN took a single point at each one's top, and relaxed the ends of each, with all atoms free in a fixed lattice. It ran a climbing-image nudged elastic band of five inner images on 2 of them, and the one with about the lowest top is given, with a preference for the named bonds and for low ends. The screened hybrid HSE06 then relaxed that route's ends and band again. The values in the double range-separated hybrid HISS are single points on HSE06's structures. A charge's periodic images are removed by this study's own solution of Komsa and Pasquarello's model for layered dielectrics. A band edge is the bulk's in the same functional, lined up by the potential in its layer. Every functional's start, top and end were solved with a search for lower electronic states. This is one step at one site of one model, and another mechanism can be lower. The energies have no vibrations, tunnelling or temperature.", "known_errors": "Against 10 measured activation energies of H₂'s reaction with dangling bonds and of the H's loss, with zero-point terms, HSE06 was 0.35 eV off on average (16% of their size). That missed our marks, but beat predicting no change between like cases. The others' mean misses were: HISS 0.36 eV (17%), r²SCAN 0.39 eV (18%). At the Si and Ge of a channel, its barriers counted from H₂ in the gas were on average 0.33 eV too low (21%), and its energies to free an H atom 0.48 eV too high (18%). Some of the measured barriers count from H₂ dissolved in the oxide, which could move that first error by 0.1 eV (6%) either way. Those are all in Si, SiGe, SiC or SiO₂, and no other material's, passivant's or step's energy was checked. In 162 cases drawn at random, a wider search from another seed found a top over 0.1 eV lower in r²SCAN for 11, by up to 1.05 eV (65% of its barrier). In 124 cases, VASP's r²SCAN barrier on the same structures differed by 0.01 eV on average (0.9%).", "notes": ["In r²SCAN another route's end, with the products placed otherwise, lies 0.22 eV under this one's, so the barrier from there is that much higher.", "The two paths differ in whether In39–O125 changes, so some of the functionals' spread may come from that."], "conventions": "The reaction energy is the end's less the start's. Each is this route's own local minimum, with the reactants or the products side by side, and their lowest form can lie well under it. Atoms keep their numbers in the clean stack, but for added ones and the site's own H, which follow those, and z runs across the layers. Each near atom is given in one periodic image, so a bond may cross the cell's edge. An IAO charge is an atom's charge in our DFT code's intrinsic atomic orbitals. This thin cell's gap is wider than the bulk's, so it can hold a carrier on atoms that it would leave in a thick layer.", "bonds_in_HSE06": {"broken": ["In39–O125", "Zn44–O110", "Zn52–H261"], "formed": ["In39–Zn52", "O110–H261"]}, "barrier_eV": {"HSE06": 1.48, "HISS": 1.7, "r²SCAN": 1.48}, "reverse_barrier_eV": {"HSE06": 0.44, "HISS": 0.46, "r²SCAN": 0.34}, "reaction_energy_eV": {"HSE06": 1.04, "HISS": 1.24, "r²SCAN": 1.14}, "agreement_of_the_functionals": {"spread_of_the_barrier": "0.22 eV, or 15% of HSE06's barrier", "all_give_the_reaction_energy_one_sign": true}, "paths": {"HSE06": {"distance_along_it_angstrom": [0.0, 0.48, 0.82, 1.32, 1.79, 2.19, 2.68], "uncorrected_energy_eV": [0.0, 0.05, 0.19, 0.76, 1.48, 1.11, 1.03], "lengths_angstrom": {"Ga13–H261": [2.08, 2.38, 2.45, 2.38, 2.25, 2.24, 2.28], "In39–Zn52": [3.45, 3.37, 3.32, 3.21, 3.14, 3.11, 3.02], "In39–O125": [2.15, 2.16, 2.18, 2.24, 2.29, 2.34, 2.52], "Zn44–O110": [2.22, 2.49, 2.77, 3.08, 3.34, 3.37, 3.25], "Zn52–H261": [1.77, 1.76, 1.77, 1.89, 2.06, 2.3, 2.4], "O110–H261": [2.75, 2.72, 2.49, 1.93, 1.33, 1.01, 0.99]}}, "r²SCAN": {"distance_along_it_angstrom": [0.0, 0.44, 0.92, 1.41, 1.86, 2.29, 2.68], "uncorrected_energy_eV": [0.0, 0.04, 0.23, 0.82, 1.48, 1.17, 1.13], "lengths_angstrom": {"Ga13–H261": [2.02, 2.3, 2.43, 2.37, 2.25, 2.25, 2.28], "In39–Zn52": [3.44, 3.36, 3.29, 3.18, 3.12, 3.1, 3.01], "Zn44–O110": [2.2, 2.38, 2.78, 3.09, 3.33, 3.34, 3.25], "Zn52–H261": [1.76, 1.73, 1.73, 1.85, 2.03, 2.3, 2.38], "O110–H261": [2.73, 2.76, 2.45, 1.9, 1.32, 1.01, 0.99]}}}, "hydrogen's_vibrations_in_r²SCAN": {"moving_atoms_with_all_others_held": ["H261"], "harmonic_modes_per_cm": {"start": [694, 819, 1102], "top": ["1259i", 893, 1068], "end": [820, 969, 3048]}, "zero_point_energy_to_add_eV": {"barrier": {"H": -0.041, "D": -0.029}, "reverse_barrier": {"H": -0.178, "D": -0.126}, "reaction_energy": {"H": 0.138, "D": 0.097}}}, "rates": {"about": "Estimates as (kT/h) exp(−barrier/kT), with any zero-point term above, and with no entropy or tunnelling. They are for atoms that already lie as at that end, so the supply of a reactant isn't in them. A barrier under 0.15 eV has none, nor has a path with no top between its ends, or an end that is held or that lies over a dip. The isotope ratio is from the harmonic partition functions of the modes above. An error of 0.1 eV is a factor of 18 at 125 °C, and of 6 at 400 °C.", "forward at 125 °C": {"log10_per_second": {"HSE06": -5.3, "HISS": -8.1, "r²SCAN": -5.3}, "spread_in_decades": 2.8, "rate_over_that_with_D_for_every_moving_H": 1.6}, "forward at 400 °C": {"log10_per_second": {"HSE06": 2.4, "HISS": 0.7, "r²SCAN": 2.4}, "spread_in_decades": 1.7, "rate_over_that_with_D_for_every_moving_H": 1.5}, "reverse at 125 °C": {"log10_per_second": {"HSE06": 9.6, "HISS": 9.3, "r²SCAN": 10.9}, "spread_in_decades": 1.6, "rate_over_that_with_D_for_every_moving_H": 4.7}, "reverse at 400 °C": {"log10_per_second": {"HSE06": 11.2, "HISS": 11.0, "r²SCAN": 11.9}, "spread_in_decades": 0.9, "rate_over_that_with_D_for_every_moving_H": 2.5}}, "electrons_in_HSE06": {"gap of amorphous InGa₃Zn₂O₈, eV": 2.86, "start": {"iao_charges": {"H261": -0.36, "Ga13": 0.96, "Zn52": 1.47, "In39": 1.14, "O110": -1.15}}, "top": {"iao_charges": {"H261": 0.06, "Ga13": 1.02, "Zn52": 1.38, "In39": 0.79, "O110": -1.02}, "localised orbitals over the valence edge of amorphous InGa₃Zn₂O₈": [{"eV": 1.21, "spin": "both", "filling": 1.0, "largest_shares": {"H261": 0.23, "O110": 0.16, "In39": 0.1, "Zn52": 0.09}}]}, "end": {"iao_charges": {"H261": 0.33, "Ga13": 0.98, "Zn52": 1.3, "In39": 0.61, "O110": -0.92}, "localised orbitals over the valence edge of amorphous InGa₃Zn₂O₈": [{"eV": 1.44, "spin": "both", "filling": 1.0, "largest_shares": {"In39": 0.18, "Zn52": 0.16, "H261": 0.11, "O70": 0.09}}]}}, "ends_in_HSE06": {"start": [{"atom": "H261", "bonds_angstrom": {"Zn52": 1.767}}, {"atom": "Ga13", "bonds_angstrom": {"O110": 1.875, "O206": 1.927, "O222": 1.934, "O231": 2.006, "O107": 2.086}}, {"atom": "Zn52", "bonds_angstrom": {"H261": 1.767, "O215": 1.884, "O96": 1.986}, "bond_angles_degrees": [94.3, 106.4, 126.3]}, {"atom": "In39", "bonds_angstrom": {"O225": 2.058, "O70": 2.1, "O125": 2.151, "O61": 2.205, "O181": 2.248}}, {"atom": "O110", "bonds_angstrom": {"Ga13": 1.875, "Zn53": 1.906, "Zn49": 1.977, "Zn44": 2.223}, "bond_angles_degrees": [93.5, 95.9, 100.2, 115.8, 122.8, 126.9]}], "end": [{"atom": "H261", "bonds_angstrom": {"O110": 0.986}}, {"atom": "Ga13", "bonds_angstrom": {"O231": 1.897, "O206": 1.902, "O222": 1.918, "O110": 1.934, "O107": 1.999}}, {"atom": "Zn52", "bonds_angstrom": {"O215": 1.91, "O96": 2.082, "In39": 3.017}, "bond_angles_degrees": [88.7, 99.1, 162.6]}, {"atom": "In39", "bonds_angstrom": {"O225": 2.128, "O70": 2.152, "O181": 2.284, "O61": 2.398, "Zn52": 3.017}}, {"atom": "O110", "bonds_angstrom": {"H261": 0.986, "Ga13": 1.934, "Zn53": 1.972, "Zn49": 2.1}, "bond_angles_degrees": [91.5, 96.5, 97.5, 97.5, 119.2, 141.4]}]}, "near_atoms_in_HSE06_angstrom": {"start": {"H261": [0.58, -0.22, 0.7], "O110": [-0.95, 1.87, -0.2], "Zn52": [-0.6, -1.06, 1.7], "In39": [1.64, -1.59, -0.87], "Ga13": [0.72, 1.86, 0.64], "O96": [-1.91, -1.29, 0.22], "Zn49": [-2.47, 0.66, 0.17], "Zn53": [-0.94, 1.6, -2.09], "O204": [-0.14, 0.06, -2.89], "O107": [2.06, 1.92, -0.96], "Zn50": [-0.89, -3.08, -0.23], "O206": [0.04, 2.15, 2.42], "O125": [0.06, -2.56, -1.97], "O70": [1.14, -3.03, 0.58], "O215": [-1.56, -0.33, 3.15], "O222": [2.41, 1.8, 1.59], "O181": [3.29, -0.93, 0.51], "Ga36": [3.05, 0.14, 2.03], "O220": [2.03, -0.93, 3.12], "O231": [0.79, 3.86, 0.49], "O98": [-3.66, 1.84, -1.14], "Ga10": [3.35, 2.82, 0.34], "Zn44": [-1.13, 4.09, -0.12], "In24": [0.82, 4.1, 2.64], "O134": [-2.96, 4.17, 0.95], "O186": [-1.93, 4.49, -1.88]}, "top, those over 0.1 Å from the start": {"H261": [0.0, 0.0, 0.0], "O110": [-0.66, 1.14, -0.18], "Zn52": [-0.56, -1.13, 1.63], "In39": [1.48, -1.4, -0.74], "Ga13": [0.78, 2.02, 0.62], "O96": [-2.06, -1.41, 0.28], "Zn49": [-2.55, 0.53, 0.21], "Zn50": [-0.95, -3.01, -0.29], "O70": [1.27, -3.08, 0.58], "O181": [3.34, -0.83, 0.53], "O231": [0.62, 3.89, 0.43], "O98": [-3.53, 1.87, -1.08], "Zn44": [-1.2, 4.43, -0.05]}, "end, those over 0.1 Å from the start": {"H261": [-0.38, 0.31, -0.36], "O110": [-0.73, 1.22, -0.25], "Zn52": [-0.47, -1.07, 1.61], "In39": [1.54, -1.35, -0.62], "Ga13": [0.82, 1.98, 0.63], "O96": [-1.99, -1.35, 0.22], "Zn49": [-2.65, 0.5, 0.17], "Zn53": [-1.04, 1.61, -2.16], "Zn50": [-0.85, -2.99, -0.27], "O125": [-0.02, -2.69, -2.09], "O70": [1.32, -3.13, 0.57], "O215": [-1.51, -0.36, 3.05], "O222": [2.46, 1.9, 1.62], "O181": [3.41, -0.83, 0.58], "O231": [0.61, 3.85, 0.42], "O98": [-3.53, 1.86, -1.1], "Zn44": [-1.2, 4.44, -0.05]}}, "other_routes_in_r²SCAN": ["Its top lies 0.12 eV over the given one's."], "run_times": ["r²SCAN relaxation in our DFT code (260 atoms): 227 s on 16 vCPUs (AMD EPYC).", "r²SCAN single point with a search for lower states in our DFT code, 4 runs (260 atoms): 197 to 414 s each on 32 vCPUs (AMD EPYC).", "sketches of the reaction's routes from a model of springs: 5 s on 2 vCPUs (AMD EPYC).", "searches for saddles and their ends with a learned potential, and not DFT (260 atoms): 63 s on one shared H100.", "r²SCAN single point in our DFT code, 4 runs (260 atoms): 70 to 126 s each on 16 vCPUs (AMD EPYC, Intel Xeon).", "r²SCAN relaxation of a reaction's end in our DFT code, 8 runs (260 atoms): 175 to 478 s each on 16 vCPUs (AMD EPYC, Intel Xeon).", "r²SCAN elastic band in our DFT code, 2 runs (260 atoms): 636 to 649 s each on 32 vCPUs (AMD EPYC, Intel Xeon).", "HSE06 relaxation in our DFT code (260 atoms): 405 s on 32 vCPUs (AMD EPYC).", "HSE06 single point with a search for lower states in our DFT code (260 atoms): 1,134 s on 32 vCPUs (AMD EPYC).", "HSE06 relaxation of a reaction's end in our DFT code, 2 runs (260 atoms): 26 to 39 s each on one H200.", "HSE06 elastic band in our DFT code (260 atoms): 116 s on one H200.", "HSE06 single point with a search for lower states in our DFT code, 3 runs (260 atoms): 63 to 69 s each on one H200.", "HISS single point with a search for lower states in our DFT code, 3 runs (260 atoms): 78 to 124 s each on one H200.", "HISS single point with a search for lower states in our DFT code (260 atoms): 1,857 s on 32 vCPUs (Intel Xeon).", "r²SCAN displacements of hydrogen in our DFT code, 3 runs (260 atoms): 316 to 681 s each on 16 vCPUs (Intel Xeon)."]}